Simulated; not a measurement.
{"material": "amorphous In₃₉Ga₃₀Zn₁₉Sn₁₂ oxide", "family": "amorphous oxide semiconductors", "design": {"base": "In", "second": "Ga", "second_percent": 30, "third": "Sn", "third_percent": 12, "fourth": "Zn", "fourth_percent": 19}, "nominal_atomic_percent": {"Ga": 12.17, "In": 15.82, "O": 59.43, "Sn": 4.87, "Zn": 7.71}, "method": "One cell of this glass, which learned potentials quenched from the melt and DFT then relaxed. One cell's values scatter about the glass's. Springs kept the hot anions from pairing. So fast a quench leaves more disorder than a real glass has, and the composition may really crystallise or unmix. VASP then calculated the cells in r²SCAN+rVV10 at one k-point, without spin. A cell counts as relaxed if no force is over 0.15 eV/Å. A learned potential proposes how the ions follow a strain or a field, and directions in which it slides are pinned. That can leave one cell's modulus a fifth too high. The moduli are Voigt's averages, an upper bound. Neighbours are counted within 1.32 times the cation's usual distance to its three nearest anions, and their means are over the cations. The mean bond length averages each kind of bond's median. The formation energy is from the elements' crystals and molecules, whose runs had their own cutoff and k-meshes, with no correction. The electrons' responses are plain r²SCAN's. ε∞ is from our DFT code, by perturbation theory on a 3×3×3 mesh, with the cells as VASP had relaxed them. The ions' part of κ is VASP's, with Born charges from a finite field at one k-point. The spectrum is VASP's, of independent electrons on a 3×3×3 mesh, with the empty bands raised by HSE06's shift. Tauc's line is fitted where α is 30,000 to 200,000 per cm, and no gap is given where it ends well below the cells' lowest transitions. The index is at 633 nm, from our DFT code's ε∞, with that spectrum's dispersion.", "check_against_measurements": {"summary": "Against measurements on dense films and bulk glasses of oxides and oxynitrides, this method's mean error, and its root-mean-square error in a change, were: density 1% low and 5% (45 cases); Young's modulus 18% low and 21% (29 cases); index 1% high and 3% (34 cases); dielectric constant κ 3% low and 37% (76 cases); Tauc gap 13% low and 23% (31 cases, and 1 with no value). Over amorphous materials of all sorts, they were 1% high and 2% for 50 bond lengths, and 1% high and 13% for 53 coordination numbers. No formation energy or thermal conductivity was compared. Those cases had ε∞ from VASP's finite field at one k-point, so the index and κ with our DFT code's ε∞ haven't been compared with measurements.", "properties": {"density": {"bar": "met", "least_change_taken_as_resolved": "12%"}, "Young's modulus": {"bar": "missed, with an error in a change of 21% (23% among films), against a bar of 11% and 64% for predicting no change", "least_change_taken_as_resolved": "26%"}, "refractive index": {"bar": "missed, with an error in a change of 4.1% among films, against a bar of 3.5% and 19% for predicting no change", "least_change_taken_as_resolved": "7%"}, "dielectric constant κ": {"bar": "missed, with an error in a change of 37% (45% among films), against a bar of 15% and 90% for predicting no change", "least_change_taken_as_resolved": "57%"}, "mean bond length": {"bar": "missed, with an error in a change of 2.7% among films, against a bar of 2% and 22% for predicting no change", "least_change_taken_as_resolved": "4%"}, "mean coordination number": {"bar": "missed, with an error in a change of 13% (15% among films), against a bar of 10% and 69% for predicting no change", "least_change_taken_as_resolved": "17%"}}}, "atoms_in_the_cell": {"Ga": 12, "In": 16, "O": 60, "Sn": 5, "Zn": 8}, "density_g_per_cm3": 6.309, "youngs_modulus_gpa": 111.495, "mean_coordination": 5.171, "mean_bond_length_angstrom": 2.057, "formation_energy_ev_per_atom": -1.836, "static_dielectric_constant": 16.666, "refractive_index": 2.101, "bulk_modulus_gpa": 117.618, "shear_modulus_gpa": 41.54, "electronic_dielectric_constant": 4.206, "hse06_gap_between_levels_at_gamma_ev": 2.34, "failures": [], "structure_from_the_learned_potential": {"cubic_cell_side_angstrom": 10.794, "positions_angstrom": {"Ga": [[0.59, 5.792, 4.329], [9.346, 10.58, 7.408], [9.984, 6.29, 1.478], [8.42, 4.845, 3.668], [3.554, 5.594, 3.705], [10.089, 8.371, 3.219], [3.59, 4.283, 6.755], [6.969, 7.145, 3.49], [4.829, 4.035, 9.55], [10.711, 2.915, 0.164], [10.061, 10.733, 10.376], [5.372, 10.718, 2.714]], "In": [[1.925, 5.196, 0.356], [8.18, 1.58, 2.245], [7.464, 9.101, 0.948], [5.687, 3.503, 4.516], [9.17, 7.431, 6.086], [6.402, 8.991, 8.377], [4.757, 6.929, 0.607], [2.414, 8.307, 2.831], [4.307, 8.966, 5.376], [9.461, 7.246, 9.529], [0.641, 3.073, 7.202], [4.269, 2.663, 1.688], [0.683, 3.003, 3.388], [10.737, 0.138, 4.743], [5.476, 1.578, 7.337], [3.116, 1.243, 4.658]], "O": [[10.127, 6.662, 7.752], [2.9, 10.398, 5.854], [5.104, 7.928, 7.073], [4.953, 1.598, 3.453], [7.808, 8.407, 9.805], [0.436, 6.845, 2.76], [1.378, 1.363, 8.01], [7.73, 3.038, 3.835], [9.118, 0.672, 8.945], [0.755, 9.612, 3.242], [7.571, 6.094, 6.905], [0.397, 7.182, 5.428], [8.786, 6.873, 3.973], [5.752, 10.732, 6.011], [10.756, 9.125, 9.797], [9.233, 8.079, 1.572], [4.537, 5.18, 8.118], [0.083, 10.0, 6.669], [6.73, 5.456, 4.189], [6.745, 3.166, 6.514], [0.168, 6.402, 10.744], [8.088, 9.161, 7.007], [1.024, 1.968, 5.288], [2.89, 6.765, 10.137], [9.412, 3.437, 7.099], [8.701, 0.741, 5.886], [7.183, 10.689, 3.23], [8.517, 5.178, 1.787], [0.516, 4.054, 1.502], [1.075, 3.456, 9.63], [6.725, 3.234, 9.241], [4.057, 2.521, 8.626], [5.787, 10.384, 0.976], [3.489, 1.118, 0.436], [8.923, 2.709, 0.315], [3.951, 9.819, 3.388], [1.833, 4.748, 6.997], [6.051, 0.258, 8.938], [3.184, 6.416, 1.935], [4.914, 8.378, 9.846], [6.38, 8.337, 4.756], [4.477, 5.207, 5.417], [8.477, 5.232, 9.643], [1.97, 4.662, 4.031], [3.46, 3.785, 0.055], [4.601, 4.279, 2.908], [2.317, 9.246, 0.968], [5.768, 5.222, 10.742], [9.233, 9.293, 4.574], [4.118, 2.636, 5.931], [0.614, 1.103, 0.193], [2.187, 8.078, 7.967], [3.256, 7.336, 4.449], [8.554, 0.099, 0.665], [6.506, 2.564, 1.142], [10.043, 1.442, 3.165], [2.303, 1.76, 2.777], [6.281, 7.614, 1.889], [2.776, 10.376, 9.25], [10.09, 4.435, 4.326]], "Sn": [[7.471, 4.182, 0.292], [2.421, 1.773, 9.642], [1.925, 8.603, 9.919], [7.432, 10.073, 5.141], [7.85, 4.391, 7.893]], "Zn": [[3.93, 7.094, 8.407], [1.85, 10.263, 7.431], [1.172, 6.654, 7.16], [8.514, 2.612, 5.572], [1.894, 0.274, 1.597], [7.433, 1.248, 10.012], [5.857, 6.345, 6.123], [4.529, 10.383, 10.303]]}}, "structure_relaxed_by_dft": {"cubic_cell_side_angstrom": 10.773, "positions_angstrom": {"Ga": [[0.624, 5.786, 4.356], [9.322, 10.569, 7.414], [10.024, 6.188, 1.48], [8.415, 4.837, 3.678], [3.568, 5.581, 3.677], [10.067, 8.349, 3.176], [3.57, 4.281, 6.721], [6.966, 7.132, 3.479], [4.819, 4.012, 9.526], [10.684, 2.933, 0.175], [10.039, 10.737, 10.358], [5.363, 10.699, 2.701]], "In": [[1.94, 5.182, 0.327], [8.171, 1.569, 2.252], [7.461, 9.068, 0.941], [5.681, 3.494, 4.51], [9.169, 7.434, 6.088], [6.385, 8.968, 8.356], [4.75, 6.924, 0.596], [2.399, 8.277, 2.814], [4.288, 8.95, 5.37], [9.449, 7.237, 9.54], [0.634, 3.065, 7.18], [4.266, 2.645, 1.681], [0.681, 3.001, 3.391], [10.72, 0.127, 4.735], [5.451, 1.571, 7.32], [3.111, 1.234, 4.64]], "O": [[10.116, 6.659, 7.754], [2.884, 10.382, 5.847], [5.094, 7.912, 7.05], [4.952, 1.6, 3.456], [7.797, 8.401, 9.773], [0.465, 6.834, 2.767], [1.294, 1.345, 8.029], [7.719, 3.028, 3.82], [9.062, 0.695, 8.946], [0.758, 9.618, 3.193], [7.56, 6.103, 6.908], [0.411, 7.199, 5.427], [8.782, 6.854, 3.976], [5.727, 10.71, 5.995], [10.736, 9.124, 9.78], [9.214, 7.999, 1.536], [4.522, 5.162, 8.094], [0.065, 9.956, 6.655], [6.719, 5.448, 4.205], [6.725, 3.161, 6.503], [0.209, 6.405, 10.71], [8.062, 9.147, 6.988], [1.026, 1.956, 5.284], [2.894, 6.755, 10.1], [9.389, 3.44, 7.095], [8.687, 0.744, 5.876], [7.172, 10.666, 3.233], [8.486, 5.155, 1.794], [0.461, 4.124, 1.517], [1.091, 3.478, 9.633], [6.696, 3.237, 9.22], [4.024, 2.494, 8.607], [5.796, 10.367, 0.962], [3.483, 1.104, 0.441], [8.899, 2.702, 0.333], [3.922, 9.813, 3.378], [1.809, 4.751, 6.957], [6.032, 0.254, 8.91], [3.18, 6.4, 1.919], [4.915, 8.369, 9.823], [6.356, 8.329, 4.737], [4.472, 5.2, 5.391], [8.475, 5.217, 9.638], [1.99, 4.633, 4.022], [3.465, 3.775, 0.067], [4.633, 4.272, 2.876], [2.333, 9.219, 0.956], [5.759, 5.218, 10.723], [9.214, 9.282, 4.535], [4.096, 2.626, 5.916], [0.623, 1.124, 0.206], [2.196, 8.078, 7.935], [3.249, 7.322, 4.441], [8.558, 0.08, 0.708], [6.486, 2.516, 1.099], [10.037, 1.442, 3.16], [2.302, 1.782, 2.761], [6.266, 7.599, 1.88], [2.765, 10.36, 9.226], [10.089, 4.428, 4.347]], "Sn": [[7.449, 4.172, 0.296], [2.399, 1.742, 9.628], [1.919, 8.583, 9.892], [7.417, 10.055, 5.137], [7.828, 4.394, 7.881]], "Zn": [[3.929, 7.071, 8.381], [1.83, 10.234, 7.415], [1.177, 6.651, 7.157], [8.5, 2.609, 5.564], [1.876, 0.253, 1.623], [7.356, 1.238, 10.053], [5.857, 6.343, 6.086], [4.515, 10.363, 10.284]]}}, "run_times": ["r²SCAN response to a field in our DFT code, 4 runs (99 to 101 atoms): 28 to 30 s each on one H100."]}